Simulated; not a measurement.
{"formula": "CaMo6Te8", "space_group": "R-3", "property": "electric field gradients and quadrupole couplings", "method": {"name": "r²SCAN+rVV10", "program": "dft", "known_error": "In our tests on 74 crystals, 83 quadrupole couplings of various elements lay typically 10% from the measured ones, and within 25% four times in five, though small ones can be far off."}, "notes": ["The gradients are for atoms at rest. Vzz is the tensor's principal value of largest size. A coupling is the size of eQVzz/h, for the isotope's tabulated quadrupole moment Q (Stone, IAEA, INDC(NDS)-0833, 2021). A site's number counts its element's sites in the structure's order.", "Spin–orbit coupling is left out, which can move the gradients at and beside Te. In our tests it moved some heavy elements' by next to nothing, and Bi's in Bi₂Se₃ by over half."], "caution": "Some of these results are doubtful; see the notes after them.", "structure": {"cell": {"a": 10.106, "c": 12.661}, "sites": [["Ca", "3a", 0, 0, 0], ["Mo", "18f", 0.0121, 0.1591, 0.4119], ["Te", "6c", 0, 0, 0.2379], ["Te", "18f", -0.0025, 0.3626, 0.2503]], "relaxed_in": "r²SCAN+rVV10", "starting_structure": "a guess, made by putting other elements into another crystal's structure, and relaxing or resizing it with learned potentials"}, "values": {"sites": {"Ca": {"Vzz_1e21_V_per_m2": -2.57, "asymmetry": 0.0, "Vzz_axis": "along c (towards a neighbouring Te)", "isotope": "43Ca", "quadrupole_coupling_size_MHz": 2.53, "highest_NQR_line_MHz": 0.542}, "Mo": {"Vzz_1e21_V_per_m2": -3.41, "asymmetry": 0.52, "isotope": "95Mo", "quadrupole_coupling_size_MHz": 1.81, "highest_NQR_line_MHz": 0.52}, "Te1": {"Vzz_1e21_V_per_m2": -3.25, "asymmetry": 0.0}, "Te2": {"Vzz_1e21_V_per_m2": -14.5, "asymmetry": 0.87}}}, "ground_state": {"method": "r²SCAN+rVV10", "program": "dft", "energy_above_hull_meV_per_atom": 27, "magnetic_order": "none"}, "notes_on_the_results": {"notes": ["At Mo, Te1 and Te2, a coarser mesh of k-points may change the gradient by up to a quarter, or by 0.04 × 10²¹ V/m² where it is small.", "Where the asymmetry is near 1, Vzz's sign and axis say little."]}, "run_times": {"this_property": ["r²SCAN+rVV10 single point with electric field gradients, 2 runs (15 atoms): 11 s (250 k-points) and 35 s (500 k-points) on 16 vCPUs."]}}